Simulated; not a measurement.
{"formula": "Ta5VC6", "space_group": "C2/m", "property": "magnetic moments under pressure", "method": {"name": "r²SCAN, from cells of slightly less and more volume with the shape and atoms relaxed, at 0 K", "program": "dft", "known_error": "In our tests of r²SCAN on three strongly magnetic metals, the net moment's fall with pressure was within 12% of the measured one in two of them, but three times too small in YFe₂, and in 29 crystals whose d ln m/d ln V was 1 or more, another meta-GGA found no magnetic order in half, and typically differed by a factor of two in the rest."}, "notes": ["The values leave out spin–orbit coupling.", "The remaining notes are on the crystal's structure and ground state.", "r²SCAN can give a metal moments that are too large, or that the real one lacks, and can choose the wrong order."], "structure": {"cell": {"a": 5.424, "b": 9.405, "c": 5.418, "beta": 109.38}, "sites": [["Ta", "2a", 0, 0, 0], ["Ta", "4g", 0, 0.337, 0], ["Ta", "4h", 0, 0.1658, 0.5], ["V", "2d", 0, 0.5, 0.5], ["C", "4i", 0.2518, 0, 0.7478], ["C", "8j", 0.2488, 0.3339, 0.7489]], "relaxed_in": "r²SCAN", "starting_structure": "a calculated one from the Alexandria database"}, "values": {"log_moment_slope_with_log_volume": 3.73, "hydrostatic_bulk_modulus_GPa": 314}, "ground_state": {"method": "r²SCAN", "program": "dft", "energy_above_hull_meV_per_atom": 19, "magnetic_order": "antiferromagnetic"}, "notes_on_the_results": {"notes": ["With 2% less and more volume (steps of 0.02 in ln V), and the shape and atoms relaxed, in the same magnetic order, the pressure changes by +6.54 and −6.03 GPa, which is a bulk modulus of 314 GPa. Each 1% of volume changes a by 0.33%, b by 0.34% and c by 0.33%, and the angles too.", "The integral of the spin density's size, which is 0.16 μB per atom, changes by −7.87% when squeezed and by +7.04% when stretched, so d ln m/d ln V is 3.73."]}, "run_times": {"this_property": ["r²SCAN relaxation in a fixed cell, 9 runs (24 atoms, 360 k-points, spin-polarised): from 66 s (2 steps) to 2.5 min (3 steps) on 16 vCPUs, summing to 15 min."]}}